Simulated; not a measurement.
{"material": "amorphous TiO₂ on GaSb", "family": "amorphous insulators on silicon, germanium and other cubic channels", "design": {"channel": "GaSb", "host": "Ti", "guest": null, "share": 0.5, "nitrogen": 0}, "what": "band alignment of amorphous TiO₂ and GaSb(001), as the mean of 10 stacks", "method": "A stack is periodic, with two abrupt interfaces on GaSb(001), and has no native oxide, interlayer or hydrogen. No fixed charge is added. Both of the channel's faces end in Ga. The insulator has just enough extra anions to take the electrons of the faces' cut bonds. The insulator was melted and quenched between the faces by the learned potential PET-MAD, with every mass set to 25 u, under restraints that keep the channel whole, its back bonds free of anions, the anions apart and the film unpolarised. Then r²SCAN relaxed it for up to about eight steps at one k-point, with the channel's inner planes held, and lined up the two sides by the potentials at their atoms. The insulator's edges are medians over 6 cells of the glass alone, which PET-MAD quenched and r²SCAN relaxed. They are from PBE0 with 1/ε∞ of exact exchange, in one snapshot of PET-MAD's zero-point and 300 K vibrations. The channel's edges are HSE06's at r²SCAN's lattice, with the valence edge raised as spin–orbit coupling raises r²SCAN's. The code is our DFT code, but for the channel's lattice and spin–orbit shift and the glass's ε∞, which are VASP's. VASP is version 6.6.1, in our patched build r9 for the channel, and our patched build r10 for the permittivity. Stacks and cells of the glass are tested by their structures, with limits of our own, and those that fail are left out of the means. A stack fails if no chain of bonds leads through its insulator, if it holds a molecule of N₂, or if it partly crystallised. A cell of the glass fails for either of the last two reasons, and also counts as partly crystallised if neighbouring cations' bond-order vectors q₆ overlap by over 0.5 on average. One with a bond between two anions is also run in r²SCAN on 2×2×2 k-points, and fails unless it has a gap of at least 0.5 eV there. Any that fail several tests are counted under only one. The method's own check against measurements was made without these tests. In 4 of the 6 cells of the glass that count, the conduction edge passes over a different number of empty levels in the snapshot than at rest, so its shift with the vibrations is partly a change of level. PET-MAD gives forces in two ways, as the gradient of its energy and by a quicker direct prediction, which needn't agree with it. The glass alone was quenched with the gradient. The stacks, and the glasses in the method's own check against measurements, were quenched with the direct forces. On average, the middles of the stacks' films are 98% as dense as the glass. The optical permittivity is from r²SCAN in VASP.", "check_against_measurements": {"summary": "This method failed its check, against internal photoemission from one group on 12 channels and photoemission from seven groups on silicon. Between channels, a change in the insulator's conduction edge over the channel's valence edge was 0.68 eV off (root mean square), where 0.5 was allowed and predicting no change gives 0.70. A change of insulator was 0.69 eV off for electrons, against 0.64, and 0.87 for holes, against 0.92. Without silica, both were about twice as far off as predicting no change. Against internal photoemission, the conduction edges of insulators other than silica lay 0.5 eV too low on silicon, on average, and 0.5 eV too high on germanium. Barriers for holes were 0.7 eV too high on average, and Al₂O₃'s and HfO₂'s on silicon 0.9 to 2.3 eV too high. Nine of the alloy channels weren't compared, SiGe among them. The channel's gap, which the barrier for electrons subtracts, is unchecked, as are the density, the permittivity and the bonds.", "properties": {}}, "caveats": ["The potential feels no long-range field, and it sets where the ions near the interface end up, and so the interface's dipole. Melting eight pairs again in r²SCAN moved their mean barriers by up to 0.7 eV, and the standard errors leave that out.", "A stack has a gap if r²SCAN gives it over 0.3 eV at its one k-point. The others are averaged in, and the mean is unsound if they are the majority.", "By our own rule, a cell is partly crystallised if its cations' strongest Bragg peak is over half a perfect crystal's. Glassy ones have 0.15 to 0.4 of it, and some lie between.", "The hybrid's gaps of these glasses can miss those of real films by about 2 eV either way. Silica's is 9.9 eV against a measured 8.9 (Afanas'ev and Stesmans, 2000)."], "percent_of_stacks_with_a_gap": 100.0, "channel_gap_ev": 0.516, "values": {"electron_barrier_ev": 0.828, "hole_barrier_ev": 3.472, "insulator_gap_ev": 4.816, "density_g_cm3": 3.211, "optical_permittivity": 4.547}, "standard_errors_of_sampling": {"electron_barrier_ev": 0.046, "hole_barrier_ev": 0.066, "insulator_gap_ev": 0.05, "density_g_cm3": 0.07, "optical_permittivity": 0.113}, "standard_deviation_between_stacks_ev": 0.12, "with_the_glass_edges_from": {"r2scan": {"electron_barrier_ev": 0.082, "hole_barrier_ev": 2.72}, "hse06": {"electron_barrier_ev": 0.626, "hole_barrier_ev": 3.359}, "dielectric_dependent_pbe0_at_rest": {"electron_barrier_ev": 0.879, "hole_barrier_ev": 3.593}}, "tests_of_the_structures": {"stacks": {"calculated": 10, "passed": 10}, "cells_of_the_glass": {"calculated": 6, "passed": 6}}, "definitions": "The barrier for holes is the channel's valence edge less the insulator's, and that for electrons is the insulator's conduction edge less the channel's. By our own rule, the glass's valence edge passes over one filled level for every 20 anions, which in oxides usually puts it 0.2 to 0.7 eV under the highest, and with nitrogen can put it further. Its conduction edge passes over up to as many empty levels that are spread over fewer than ten atoms.", "run_times": ["r²SCAN and HSE06 on the channel's crystal in our DFT code (8 atoms): 64 s on 16 vCPUs (AMD EPYC).", "melt and quench of the insulator on the channel with PET-MAD, 10 runs (256 atoms): 1,123 to 1,910 s each on 16 vCPUs (AMD EPYC).", "r²SCAN relaxation of the stack in our DFT code, 10 runs (256 atoms): 368 to 821 s each on 16 vCPUs (AMD EPYC, Intel Xeon).", "melt, quench and vibrations of the glass with PET-MAD, on its energy's gradient, 6 runs (105 atoms): 2,261 to 3,244 s each on 4 vCPUs (Intel Xeon).", "r²SCAN relaxation of the glass in our DFT code, 6 runs (105 atoms): 160 to 539 s each on 16 vCPUs (AMD EPYC).", "levels of the glass in our DFT code, once with HSE06 and twice with dielectric-dependent PBE0, 6 runs (105 atoms): 272 to 1,364 s each on 16 vCPUs (AMD EPYC, Intel Xeon)."]}